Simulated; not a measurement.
{"formula": "Ru2PdGa3", "space_group": "P4/mmm", "property": "relaxed structure and formation energy", "method": {"name": "r²SCAN", "program": "dft", "known_error": "On alloys and other crystals with few anions or none in our tests, it missed measured formation enthalpies by 0.05 eV per atom and volumes by 1.5% on average. Its competing phases and elements may have used any of our builds. Put on one zero, their energies agreed within 0.13 meV per atom in nine of ten, but about one magnetic run in fifty ended in another state."}, "notes": ["A learned potential took the relaxation's first steps, and DFT finished it. No distortion of lower symmetry was looked for, except any that an order of spins or orbitals brings, so the crystal may be unstable against one.", "The hull is built from a list of measured and predicted phases of these elements, in the same method. Most of those were relaxed by a learned potential and then loosely by DFT, which in a few left the potential's cell as it was.", "In our tests the cohesive energies of 22 transition metals missed by 0.4 eV per atom on average, and a compound carries its elements' errors in proportion.", "The states at the Fermi level are averaged over about 0.1 eV.", "A label such as Ga1 counts that element's sites, in the structure's order.", "The formation energy is relative to hcp Ru, fcc Pd (ferromagnetic in r²SCAN, unlike the real metal; the moments lower that metal by about 10 meV per Pd atom) and α-Ga."], "structure": {"cell": {"a": 3.04, "c": 8.953}, "sites": [["Ru", "2g", 0, 0, 0.3322], ["Pd", "1a", 0, 0, 0], ["Ga", "1d", 0.5, 0.5, 0.5], ["Ga", "2h", 0.5, 0.5, 0.1799]], "relaxed_in": "r²SCAN", "before_relaxation": {"source": "a calculated one from the Open Quantum Materials Database", "space_group": "P4/mmm", "cell": {"a": 3.066, "c": 9.074}, "sites": [["Ru", "2g", 0, 0, 0.3326], ["Pd", "1a", 0, 0, 0], ["Ga", "1d", 0.5, 0.5, 0.5], ["Ga", "2h", 0.5, 0.5, 0.1806]]}}, "values": {"formation_energy_eV_per_atom": -0.458, "energy_above_hull_meV_per_atom": 35, "cohesive_energy_eV_per_atom": 4.66, "band_gap_eV": 0.0, "states_at_fermi_level_per_eV_per_atom": 0.35, "unenhanced_sommerfeld_coefficient_mJ_per_K2_per_mol_of_atoms": 0.83, "density_g_per_cm3": 10.39, "volume_Å3_per_atom": 13.79, "magnetic_order": "none", "dimensions_of_bonding": 3, "is_polar": false, "nearest_neighbours_Å": {"Ru–Ga": 2.55, "Pd–Ga": 2.69}, "neighbours": {"Ru": "8 Ga (4 at 2.55 and 4 at 2.62 Å), 1 Pd at 2.97 Å and 5 Ru (1 at 3.01 and 4 at 3.04 Å)", "Pd": "8 Ga at 2.69 Å, 2 Ru at 2.97 Å and 4 Pd at 3.04 Å", "Ga1": "8 Ru at 2.62 Å and 6 Ga (2 at 2.87 and 4 at 3.04 Å)", "Ga2": "4 Ru at 2.55 Å, 4 Pd at 2.69 Å and 5 Ga (1 at 2.87 and 4 at 3.04 Å)"}, "lowest_mixture_of_other_formulas": [{"formula": "Ru3PdGa4", "space_group": "Pmmm", "share_of_atoms": 0.889, "formation_energy_eV_per_atom": -0.45, "structure_is_from": "Alexandria"}, {"formula": "PdGa", "space_group": "P2_13", "share_of_atoms": 0.111, "formation_energy_eV_per_atom": -0.656, "structure_is_from": "the Materials Project"}], "energy_above_that_mixture_meV_per_atom": 15}, "notes_on_the_results": {"notes": ["The crystal lies 35 meV per atom above another structure of this formula, one built by analogy with a form of LiRu₂Ga₃, in space group Cmmm. That structure has a formation energy of −0.494 eV per atom and 13.7 Å³ per atom, and is listed with 6 atoms in its primitive cell. On its own mesh of k-points, that structure's gap is zero in r²SCAN.", "The relaxed crystal is itself among the listed phases, one from OQMD.", "No lower state came from starting with parallel spins."]}, "run_times": {"relaxation_and_ground_state": ["The learned potential PET-MAD, first guess at the structure, which DFT may not use (6 atoms): 14 s on 4 vCPUs (Intel Xeon).", "r²SCAN single point, 5 runs (6 atoms): from 10 s (384 k-points, light settings) to 15 s (384 k-points, spin-polarised, light settings) on 4 vCPUs (Intel Xeon), summing to 64 s.", "r²SCAN relaxation (6 atoms, 432 k-points, 6 steps): 18 s on 4 vCPUs (Intel Xeon).", "r²SCAN relaxation (6 atoms, 1,024 k-points, 4 steps): 10 s on 16 vCPUs (Intel Xeon).", "r²SCAN single point with band energies (6 atoms, 486 k-points, bands at 247 k-points): 29 s on 4 vCPUs (Intel Xeon).", "Together these used 11 vCPU-minutes."]}}